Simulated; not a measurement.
{"formula": "Ge3Ir2Te3", "space_group": "R-3", "property": "electric field gradients and quadrupole couplings", "method": {"name": "r²SCAN", "program": "dft", "known_error": "These runs use's own PAW data, which differ from the ground state's."}, "notes": ["The gradients are for atoms at rest. Vzz is the tensor's principal value of largest size. A coupling is the size of eQVzz/h, for the isotope's tabulated quadrupole moment Q (Stone, IAEA, INDC(NDS)-0833, 2021). A site's number counts its element's sites in the structure's order.", "Spin–orbit coupling is left out, which can move the gradients at and beside Ir and Te. In our tests it moved some heavy elements' by next to nothing, and Bi's in Bi₂Se₃ by over half."], "caution": "The crystal's structure or ground state is in some doubt; see the notes after the results.", "values": {"sites": {"Ge1": {"Vzz_1e21_V_per_m2": -24.0, "asymmetry": 0.49, "isotope": "73Ge", "quadrupole_coupling_size_MHz": 114, "highest_NQR_line_MHz": 18.6}, "Ge2": {"Vzz_1e21_V_per_m2": -24.0, "asymmetry": 0.48, "isotope": "73Ge", "quadrupole_coupling_size_MHz": 114, "highest_NQR_line_MHz": 18.6}, "Ir1": {"Vzz_1e21_V_per_m2": -2.7, "asymmetry": 0.0, "Vzz_axis": "along c", "isotope": "191Ir", "quadrupole_coupling_size_MHz": 53.3, "highest_NQR_line_MHz": 26.6}, "Ir2": {"Vzz_1e21_V_per_m2": -2.05, "asymmetry": 0.57, "Vzz_axis": "at 69° to its shortest bond (to Ge)", "isotope": "191Ir", "quadrupole_coupling_size_MHz": 40.5, "highest_NQR_line_MHz": 21.3}, "Te1": {"Vzz_1e21_V_per_m2": -8.35, "asymmetry": 0.45}, "Te2": {"Vzz_1e21_V_per_m2": -8.29, "asymmetry": 0.42}}}, "structure": {"cell": {"a": 12.724, "c": 15.642}, "sites": [["Ge", "18f", 0.0012, 0.1643, 0.3399], ["Ge", "18f", 0.0555, 0.7858, 0.9452], ["Ir", "6c", 0, 0, 0.2576], ["Ir", "18f", 0.0015, 0.4972, 0.7454], ["Te", "18f", 0.0225, 0.1847, 0.8341], ["Te", "18f", 0.0515, 0.5972, 0.0982]], "relaxed_in": "r²SCAN", "starting_structure": "a calculated one from the Alexandria database"}, "ground_state": {"method": "r²SCAN", "program": "dft", "energy_above_hull_meV_per_atom": 0, "magnetic_order": "none"}, "notes_on_the_results": {"notes": ["By Löwdin's projections in the DFT code, Ir1's d orbitals hold 8.10 electrons, and dxy + dx²−y² − (dxz + dyz)/2 − dz² is −0.05, with z along the axis of Vzz; Ir2's d orbitals hold 8.10 electrons, and dxy + dx²−y² − (dxz + dyz)/2 − dz² is −0.04, with z along the axis of Vzz. These counts move charge from anions to cations, so they compare only between sites with like neighbours, and to about 0.03 electron. A positive imbalance makes Vzz more positive, but uneven p orbitals, which aren't counted, often outweigh it.", "The gradient at Ir1 and Ir2 is less sure than the known error says.", "The remaining notes are on the crystal's structure and ground state.", "Without spin–orbit coupling, a narrow gap in r²SCAN of a compound of Sb, Te, Hg or Tl can be too wide as well as too narrow."]}, "run_times": {"this_property": ["r²SCAN single point with electric field gradients (32 atoms, 54 k-points): 1.7 min on 4 vCPUs (Intel Xeon).", "r²SCAN single point (32 atoms, 54 k-points): 28 s on 16 vCPUs (AMD EPYC).", "Together these used 14 vCPU-minutes."]}}